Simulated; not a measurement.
{"formula": "CuCd(SeO3)2", "space_group": "P2_1/c", "property": "an insulator's band gap by Slater's half-occupation idea, a semilocal stand-in for GW", "method": {"name": "the DFT-1/2 method, starting from the crystal as relaxed in r²SCAN", "program": "VASP 6.6.1; Quantum ESPRESSO 7.5 for the free atoms' tabulated potentials", "run_in": "PBEsol-1/2", "in_general": "Ferreira, Marques and Teles's method (2008) adds to PBEsol the change in an atom's potential on losing half an electron, cut off to give the widest gap. It is self-consistent, without spin–orbit coupling. Against Tran and Blaha's measured gaps (2017), ours average 0.3 eV too wide for 32 semiconductors (at worst 1.0), and too narrow for five wide-gap oxides (0.5), seven wide-gap halides (1.0), and copper(I) oxide and halides (0.9). Quantum ESPRESSO's atomic code gives that change in the potential, and VASP the levels. Our own scripts trim the change, add it to the PAW data, choose the shells and radii, and find the band edges.", "caveats": ["The method is poor for magnets. In our tests the gaps of Fe₂O₃, MnO and NiO lay 0.6, 1.6 and 3.3 eV under the measured ones, Cr₂O₃'s wasn't widened, and CoO's and EuO's stayed closed. Both spins have the same correction here, but Doumont, Tran and Blaha (2019) did little better on the first five with one that depends on the spin. It can also err the other way: ferromagnetic GdN got a least direct gap of 1.9 eV, for a measured optical gap of 0.9 (Trodahl et al., 2007).", "Its base functional and its rule for d shells were kept here partly because the alternatives overshot measured gaps further, and this crystal may have been among those compared."]}, "notes": ["The method is poor for magnets. In our tests the gaps of Fe₂O₃, MnO and NiO lay 0.6, 1.6 and 3.3 eV under the measured ones, Cr₂O₃'s wasn't widened, and CoO's and EuO's stayed closed. Both spins have the same correction here, but Doumont, Tran and Blaha (2019) did little better on the first five with one that depends on the spin. It can also err the other way: ferromagnetic GdN got a least direct gap of 1.9 eV, for a measured optical gap of 0.9 (Trodahl et al., 2007)."], "caution": "Some of these results are doubtful; see the notes after them.", "values": {"band_gap_in_PBEsol-1/2_in_eV": 1.26, "excess_of_the_least_direct_gap_over_the_band_gap_in_PBEsol-1/2_in_eV": 0}, "structure": {"cell": {"a": 7.495, "b": 10.497, "c": 7.285, "beta": 93.77}, "sites": [["Cu", "4e", 0.1842, 0.0837, 0.4755], ["Cd", "4e", 0.241, 0.0466, 0.0173], ["Se", "4e", 0.0657, 0.7217, 0.7471], ["Se", "4e", 0.4437, 0.6044, 0.1962], ["O", "4e", 0.0417, 0.6244, 0.9314], ["O", "4e", 0.0422, 0.6135, 0.5718], ["O", "4e", 0.141, 0.2063, 0.2726], ["O", "4e", 0.2842, 0.0134, 0.7101], ["O", "4e", 0.3678, 0.012, 0.3315], ["O", "4e", 0.4797, 0.633, 0.4236]], "relaxed_in": "r²SCAN", "starting_structure": "a measured one from the Crystallography Open Database"}, "notes_on_the_results": {"notes": ["Band gap in PBEsol-1/2, by VASP, on the structure and in the magnetic order that r²SCAN gave: 1.26 eV, direct. That is in the zone of the magnetic cell, which is twice as large as the crystal's primitive cell and folds its bands. It began from free atoms with the ground state's moments, so a shell that has a choice of orbitals may have filled others than the ground state's.", "In plain PBEsol, the valence top's projection on the atoms' orbitals is 48% O p and 48% Cu d. Half an electron was taken from O 2p.", "The radii were scanned on a coarser k-mesh, where plain PBEsol gives a gap of 0.82 eV. With O 2p's potential cut off at 0.84, 0.98 and 1.15 Å, the gap is 1.13, 1.25 and 1.22 eV, against 0.82 without it, so 1.04 Å was taken, at the peak of a curve through those. With Cu 3d's potential cut off at 0.45, 0.53 and 0.61 Å, the gap is 1.18, 1.13 and 1.08 eV, against 1.26 without it, so it was left out.", "With the correction, the projection is 80% Cu d and 17% O p at the valence top, and 74% Cu d and 21% O p at the conduction bottom. Both edges have much Cu d in them. The correction lowers all of a shell's orbitals alike, so the method is unreliable for such a gap.", "Band gap in r²SCAN itself, by our DFT code in the ground state: 1.74 eV, direct.", "Moments within atomic spheres in PBEsol-1/2: Cu 0.72 μB (r²SCAN has 0.68)."], "on_the_method": {"caveats": ["Band gap in PBEsol-1/2, by VASP, on the structure and in the magnetic order that r²SCAN gave: 1.26 eV, direct. That is in the zone of the magnetic cell, which is twice as large as the crystal's primitive cell and folds its bands. It began from free atoms with the ground state's moments, so a shell that has a choice of orbitals may have filled others than the ground state's.", "With the correction, the projection is 80% Cu d and 17% O p at the valence top, and 74% Cu d and 21% O p at the conduction bottom. Both edges have much Cu d in them. The correction lowers all of a shell's orbitals alike, so the method is unreliable for such a gap."]}}, "run_times": {"this_calculation": ["VASP, PBEsol-1/2 ground state and band-edge search, with the coarser runs that choose the correction (80 atoms, 12 k-points, spin-polarised): 5.3 h on 60 vCPUs (AMD EPYC)."]}}